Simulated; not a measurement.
{"formula": "ScMgAl", "space_group": "P6_3/mmc", "property": "plasma frequency and Fermi velocity", "method": {"name": "r²SCAN", "program": "The DFT code and BoltzTraP2 26.3.1", "known_error": "In our tests on 28 metals, its plasma frequencies missed the measured ones by 13% in the median and were mostly too high, most of all in the magnets Fe and FeSn, at 1.7 and 2.6 times the measured."}, "notes": ["BoltzTraP2 interpolated the bands from 144 irreducible k-points. The sums over the Fermi surface are at 300 K, without spin–orbit coupling. The plasma frequency is Drude's, unscreened. All electrons are taken to have one mean free path λ, which isn't calculated. Correlations that make electrons heavier are left out."], "structure": {"cell": {"a": 4.712, "c": 6.405}, "sites": [["Sc", "2a", 0, 0, 0], ["Mg", "2c", "1/3", "2/3", 0.25], ["Al", "2d", "1/3", "2/3", 0.75]], "relaxed_in": "r²SCAN", "starting_structure": "a calculated one from the Alexandria database"}, "values": {"plasma_frequency_eV": 3.9, "rms_fermi_velocity_1e5_m_per_s": 4.02, "resistivity_times_mean_free_path_1e-16_ohm_m2": 14.8, "lowest_plasma_frequency_eV": 3.68, "highest_plasma_frequency_eV": 4.32, "resistivity_times_mean_free_path_along_best_axis_1e-16_ohm_m2": 11.9, "resistivity_times_mean_free_path_along_worst_axis_1e-16_ohm_m2": 16.8}, "ground_state": {"method": "r²SCAN", "program": "dft", "energy_above_hull_meV_per_atom": 57, "magnetic_order": "none"}, "notes_on_the_results": {"notes": ["The plasma frequency is 3.68 eV in the ab plane and 4.32 along c, with a root mean square of 3.90. On their own k-mesh, these sums have 0.74 states per eV and atom at the Fermi level.", "The resistivity times λ is 16.8 × 10⁻¹⁶ Ω m² in the ab plane and 11.9 along c, with a harmonic mean of 14.8."]}, "run_times": {"this_property": ["r²SCAN single point with band energies, 2 runs (6 atoms, 486 k-points): 8 s (bands at 70 k-points) and 10 s (bands at 144 k-points) on 4 vCPUs (Intel Xeon).", "r²SCAN single point with band energies (6 atoms, 486 k-points, bands at 320 k-points): 6 s on 16 vCPUs (AMD EPYC).", "BoltzTraP2, band interpolation and Boltzmann transport, 2 runs (6 atoms, 5 bands): 6 s (144 irreducible k-points) and 8 s (70 irreducible k-points) on 4 vCPUs (AMD EPYC).", "Together these used 3.7 vCPU-minutes."]}}